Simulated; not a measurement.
{"formula": "Co2Al5", "space_group": "P6_3/mmc", "property": "the elastic constants, and the bulk, shear and Young's moduli, in HSE06", "method": {"name": "small strains in HSE06, starting from the crystal as relaxed in HSE06", "program": "dft", "run_in": "HSE06", "as_run": ["The DFT code strained the relaxed crystal in HSE06. Its stresses are corrected for a coarse k-mesh by runs of r²SCAN. r²SCAN has next to no gap there, so a second coarse mesh checks that correction."], "in_general": "The crystal is relaxed in HSE06, with D3 dispersion if its ground state is in HSE06+D3 or has layers, chains or molecules, and strained slightly along each independent direction, in its magnetic order. Each cell's atoms are relaxed on a coarse k-mesh, and r²SCAN's change of stress on a fine one corrects for that, except in magnetic, correlated or nearly gapless insulators. The moduli are Hill's means at 0 K. The DFT code relaxes the crystal and each strained cell's atoms, and gives the stresses. Our own scripts combine them and fit the constants.", "caveats": ["Those differ slightly, which adds to the error of any difference between the runs, and can by itself fail a check."]}, "structure": {"cell": {"a": 7.586, "c": 7.519}, "sites": [["Co", "2c", "1/3", "2/3", 0.25], ["Co", "6h", 0.8724, 0.7448, 0.25], ["Al", "2a", 0, 0, 0], ["Al", "6h", 0.5331, 0.0662, 0.25], ["Al", "12k", 0.1944, 0.3888, 0.0607]], "relaxed_in": "HSE06", "starting_structure": "a measured one from the Crystallography Open Database"}, "values": {"bulk_modulus_in_HSE06_in_GPa": 142, "shear_modulus_in_HSE06_in_GPa": 96, "Young's_modulus_in_HSE06_in_GPa": 235}, "notes_on_the_results": {"notes": ["The DFT code strained the relaxed crystal in HSE06. Its stresses are corrected for a coarse k-mesh by runs of r²SCAN. r²SCAN has next to no gap there, so a second coarse mesh checks that correction.", "Elastic constants in GPa (atoms relaxed under strains of about 2%, x along a and y in the plane of a and b): C₁₁ = 260, C₁₂ = 94.3, C₁₃ = 69.5, C₃₃ = 291, C₄₄ = 105.", "A polycrystal, by Hill's mean: bulk modulus 142 GPa, shear modulus 96.1 GPa, Young's modulus 235 GPa, Poisson's ratio 0.22.", "With 64 k-points on the coarse mesh in place of 27, the bulk and shear moduli are 142 and 95.4 GPa, and single strains' stiffnesses move by up to 2%.", "Held at HSE06's lattice and not its own, and with its atoms relaxed, r²SCAN gives a bulk modulus of 143 GPa and a shear modulus of 96.4 GPa."], "on_the_method": {"caveats": ["With 64 k-points on the coarse mesh in place of 27, the bulk and shear moduli are 142 and 95.4 GPa, and single strains' stiffnesses move by up to 2%."]}}, "run_times": {"this_calculation": ["r²SCAN relaxation in a fixed cell for the elastic constants, 5 runs (28 atoms, 8×8×8 k-mesh): from 42 s (4 steps) to 2.3 min (5 steps) on 16 vCPUs, summing to 7.0 min.", "HSE06 relaxation in a fixed cell for the elastic constants, 4 runs (28 atoms, 3×3×3 k-mesh): from 2.7 min to 4.9 min (both of those: 5 steps) on 16 vCPUs (AMD EPYC), summing to 15 min.", "r²SCAN single point for the elastic constants, 6 runs (28 atoms): from 12 s (3×3×3 k-mesh) to 20 s (4×4×4 k-mesh) on 4 vCPUs (Intel Xeon), summing to 96 s.", "r²SCAN single point for the elastic constants, 2 runs (28 atoms, 4×4×4 k-mesh): 6 to 7 s each on 16 vCPUs (AMD EPYC).", "r²SCAN single point for the elastic constants, 4 runs (28 atoms, 8×8×8 k-mesh): 10 to 61 s each on 16 vCPUs, summing to 1.9 min.", "HSE06 single point for the elastic constants, 2 runs (28 atoms, 4×4×4 k-mesh): 1.9 to 2.4 min each on 16 vCPUs (AMD EPYC).", "HSE06 single point for the elastic constants, 2 runs (28 atoms, 4×4×4 k-mesh): 2.9 to 4.0 min each on 32 vCPUs.", "Together these used 12 vCPU-hours."]}}